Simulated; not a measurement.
{"material": "amorphous SiO₂/largely crystalline HfO₂ with an oxide layer of Ra, at 3.6×10¹⁴ cations/cm²", "family": "thinner and thicker dipole layers between amorphous silica and largely crystalline hafnia", "design": {"dopant": "Ra", "codopant": null, "share": 50, "cations": 4}, "added_cations_1e14_per_cm2": {"Ra": 3.63}, "method": "Learned potentials made this structure. NEP89 quenched the two films, and PET-MAD relaxed them, and then, with every mass set to 25 u, melted the middle of the stack at 5000 K, held it at 3200 K for 4.5 ps, cooled it to 1400 K in 9 ps and then to 100 K, and relaxed it. r²SCAN at 500 eV (PAW, Γ point, dipole correction) then relaxed it for up to 12 steps, towards 0.12 eV/Å. Atoms tagged 0 stayed where the potentials put them, and those tagged 2 moved as one body. The undoped stacks' and crystalline oxides' values were calculated beforehand in the DFT code, with the same PAW files. A threshold shift is the vacuum step of a blank, which is the same stack with a layer of HfO₂, less this stack's. The blank's layer has as many cations as this one. What HSE06 adds to the blank is taken from a blank with eight. No cell was tested for whether bonds still join the silica to the hafnia.", "check_against_measurements": "At this dose the method failed its check. With La, Al and Y, mean shifts from the blank were 0.165 V off, where predicting no shift gives 0.166, though the three came out in the measured order. From the stack with no layer, which wasn't the check's zero, they were 0.05 V off. The measured values were interpolated or scaled from other doses, and the other elements and quantities are unchecked at this one. No measured shift was compared for Ra.", "limits": "There is no silicon channel, gate metal or fixed charge, and the layer was put at the interface by hand. The potentials have no explicit long-range electrostatics. PET-MAD's energies favour large dipoles more than r²SCAN's do, so it probably exaggerates differences between layers. The slab's free faces can set its gap. The melt's height is fixed by an assumed volume for each oxide, which the added thickness mostly repeats.", "note": "This is one small glass. Its step scatters from glass to glass by 0.6 to 1.2 V, depending on the layer, so only the mean of many is a prediction. A state's shares are as the DFT code divides it among the atoms, and another division would give other shares.", "zero_of_the_shifts": "The blank only adds HfO₂ to HfO₂, which should shift nothing, yet its vacuum step lies 0.21 ± 0.05 V from that of the stack with no layer, for an unknown cause. So the zero of these shifts is unsure by about that much, and those from the blank were mostly more negative than the measured ones.", "threshold_shift_of_all_cells_V": {"mean": -0.875, "standard_error": 0.082, "cells": 128, "mean_from_the_stack_with_no_layer": -0.662}, "r2SCAN": {"vacuum_step_hafnia_less_silica_eV": -1.667, "slab_gap_eV": 3.383, "highest_filled_state_shares": {"O": 0.93, "Si": 0.0, "Hf": 0.06, "Ra": 0.01}, "lowest_empty_state_shares": {"O": 0.4, "Si": 0.0, "Hf": 0.6, "Ra": 0.0}, "threshold_shift_V": 0.238, "largest_force_left_eV_per_angstrom": 0.092, "dopants": {"Ra": {"effective_coordination_number": 4.64, "oxygen_bond_angstrom": 2.733, "share_of_its_oxygens_on_Si": 0.33, "share_of_its_oxygens_on_Hf": 0.72}}, "Si_O_Si_bridges": 46, "oxygens_on_one_Si": 4, "O_O_bonds": 0}, "structure_from_the_learned_potentials": {"cell_angstrom": [10.5, 10.5, 28.0], "elements": "O O O O O Si Si O O O O O O O Si O O Si O O O Si Si Si Si O O Si O O O Si O Si O O O O O O O Si O O O Si O Si O O Si Si O O Si O Si O O Si Si O O O Si O Si O O Si O Si O O O O Hf Hf O Hf Hf O O O O O O O O Hf O O Hf Hf O Hf O Hf Hf O O O Hf O Hf Hf O Hf O Hf O O O O Hf O Hf Hf O Hf O Hf O Hf O O O O O O O O O O O O O O O Hf Hf Hf O O Ra Ra O Ra O O Ra O", "tags": "00010000110000011110000101110100111110010010011010111110110100111001111021121221221111122221212221111121122211212212122211121112221211222121211211111111", "positions_angstrom": [[8.595, 2.858, 5.093], [7.49, 2.323, 7.404], [4.572, 2.184, 7.688], [4.805, 6.547, 11.652], [8.938, 7.068, 8.345], [7.246, 3.088, 5.995], [4.482, 1.883, 6.099], [7.182, 4.684, 6.277], [10.216, 4.649, 11.497], [4.774, 0.224, 9.378], [0.291, 10.341, 7.758], [3.583, 8.041, 5.642], [9.866, 8.601, 6.052], [5.073, 6.066, 6.206], [10.054, 2.414, 5.696], [8.027, 5.693, 10.574], [2.101, 5.998, 11.874], [4.391, 1.792, 9.203], [2.807, 1.992, 9.469], [5.875, 2.416, 5.415], [7.478, 7.368, 6.243], [3.532, 6.531, 6.246], [8.811, 2.454, 8.326], [5.422, 7.913, 10.942], [6.568, 6.095, 6.78], [8.824, 3.66, 9.378], [2.417, 10.075, 10.333], [4.418, 2.681, 11.882], [2.935, 6.519, 7.766], [3.467, 5.021, 9.813], [10.207, 0.818, 5.358], [3.209, 9.513, 6.229], [3.867, 4.164, 12.237], [9.845, 8.823, 11.692], [0.227, 9.544, 12.794], [0.723, 1.618, 11.016], [8.941, 1.127, 9.215], [2.65, 5.409, 5.432], [6.499, 6.269, 8.401], [5.133, 2.623, 10.404], [4.184, 0.282, 5.854], [2.167, 3.931, 5.973], [1.013, 5.779, 9.507], [8.343, 9.506, 7.87], [10.048, 2.59, 7.306], [7.681, 6.732, 9.391], [5.557, 2.432, 13.007], [9.527, 10.202, 8.768], [7.925, 3.333, 11.895], [0.786, 3.398, 5.27], [3.587, 5.493, 11.357], [2.167, 1.16, 10.713], [9.798, 9.402, 10.156], [4.24, 8.223, 9.896], [0.644, 5.954, 11.086], [2.064, 4.099, 7.607], [3.608, 9.586, 9.338], [3.25, 1.544, 11.988], [1.741, 9.798, 5.634], [8.748, 4.279, 10.851], [8.673, 8.107, 7.076], [3.147, 9.31, 7.832], [10.299, 7.254, 11.48], [5.619, 9.117, 12.016], [6.978, 9.734, 12.741], [3.262, 2.797, 5.568], [2.335, 5.307, 8.678], [6.877, 7.87, 10.231], [7.382, 0.759, 12.208], [7.159, 2.239, 12.85], [8.298, 8.826, 12.358], [0.245, 10.005, 6.168], [4.049, 2.684, 22.84], [3.874, 0.811, 17.311], [1.308, 4.547, 17.489], [1.608, 2.683, 22.9], [9.714, 0.807, 18.654], [2.757, 4.432, 22.475], [9.257, 7.932, 20.886], [1.422, 2.532, 16.667], [0.169, 6.182, 21.376], [9.298, 9.687, 22.836], [5.665, 6.367, 19.303], [1.162, 7.824, 16.419], [4.381, 4.644, 17.969], [5.223, 9.821, 19.269], [6.636, 9.765, 14.288], [9.297, 2.687, 22.839], [6.856, 2.684, 22.893], [2.756, 0.932, 22.474], [6.537, 0.935, 21.075], [9.461, 7.796, 17.868], [8.003, 4.434, 22.467], [6.36, 4.558, 18.692], [1.608, 9.681, 22.899], [0.17, 2.684, 21.37], [9.26, 0.94, 20.882], [4.581, 2.739, 17.146], [2.833, 0.588, 18.937], [0.218, 9.64, 19.325], [4.158, 8.011, 16.367], [8.079, 2.277, 18.545], [2.756, 7.931, 22.476], [5.564, 2.614, 19.226], [2.622, 4.758, 19.025], [5.418, 6.185, 21.366], [6.533, 4.435, 21.076], [8.004, 7.933, 22.468], [9.09, 0.69, 16.699], [7.985, 2.375, 16.345], [4.009, 0.935, 20.888], [6.259, 1.256, 16.798], [6.857, 6.185, 22.892], [4.05, 9.687, 22.846], [1.043, 7.903, 18.324], [4.008, 7.938, 20.889], [4.525, 8.005, 18.264], [8.006, 0.935, 22.466], [1.285, 0.933, 21.084], [0.172, 9.682, 21.369], [0.434, 6.017, 19.291], [9.869, 4.431, 18.474], [0.052, 2.732, 19.299], [5.419, 2.684, 21.367], [8.04, 9.96, 18.996], [3.214, 3.236, 15.856], [8.13, 5.528, 18.582], [1.283, 4.435, 21.089], [1.61, 6.182, 22.907], [4.052, 6.185, 22.843], [2.868, 6.661, 18.512], [6.857, 9.685, 22.894], [1.138, 0.911, 17.847], [2.737, 9.154, 18.608], [9.254, 4.44, 20.884], [4.005, 4.438, 20.886], [9.298, 6.184, 22.847], [6.568, 8.12, 17.597], [1.285, 7.928, 21.087], [6.559, 0.765, 18.7], [5.418, 9.685, 21.37], [7.89, 7.788, 18.945], [9.777, 3.4, 16.652], [6.534, 7.935, 21.077], [8.813, 8.804, 15.544], [2.78, 6.058, 15.485], [2.852, 2.724, 18.556], [10.371, 1.538, 13.257], [6.491, 3.81, 16.823], [7.819, 2.36, 14.32], [3.772, 10.161, 14.885], [1.449, 1.399, 15.126]]}, "structure_after_r2SCAN": {"cell_angstrom": [10.5, 10.5, 28.0], "elements": "O O O O O Si Si O O O O O O O Si O O Si O O O Si Si Si Si O O Si O O O Si O Si O O O O O O O Si O O O Si O Si O O Si Si O O Si O Si O O Si Si O O O Si O Si O O Si O Si O O O O Hf Hf O Hf Hf O O O O O O O O Hf O O Hf Hf O Hf O Hf Hf O O O Hf O Hf Hf O Hf O Hf O O O O Hf O Hf Hf O Hf O Hf O Hf O O O O O O O O O O O O O O O Hf Hf Hf O O Ra Ra O Ra O O Ra O", "tags": "00010000110000011110000101110100111110010010011010111110110100111001111021121221221111122221212221111121122211212212122211121112221211222121211211111111", "positions_angstrom": [[8.595, 2.858, 5.093], [7.49, 2.323, 7.404], [4.572, 2.184, 7.688], [4.854, 6.526, 11.635], [8.938, 7.068, 8.345], [7.246, 3.088, 5.995], [4.482, 1.883, 6.099], [7.182, 4.684, 6.277], [10.247, 4.662, 11.498], [4.815, 0.204, 9.35], [0.291, 10.341, 7.758], [3.583, 8.041, 5.642], [9.866, 8.601, 6.052], [5.073, 6.066, 6.206], [10.054, 2.414, 5.696], [8.052, 5.694, 10.571], [2.175, 5.906, 11.873], [4.429, 1.772, 9.195], [2.85, 1.979, 9.444], [5.875, 2.416, 5.415], [7.478, 7.368, 6.243], [3.532, 6.531, 6.246], [8.811, 2.454, 8.326], [5.469, 7.921, 10.972], [6.568, 6.095, 6.78], [8.86, 3.686, 9.344], [2.454, 10.074, 10.331], [4.516, 2.632, 11.862], [2.935, 6.519, 7.766], [3.493, 4.999, 9.787], [10.207, 0.818, 5.358], [3.209, 9.513, 6.229], [4.025, 4.137, 12.217], [9.932, 8.835, 11.655], [0.212, 9.608, 12.795], [0.732, 1.599, 10.921], [8.921, 1.122, 9.204], [2.65, 5.409, 5.432], [6.499, 6.269, 8.401], [5.201, 2.598, 10.37], [4.184, 0.282, 5.854], [2.167, 3.931, 5.973], [1.028, 5.776, 9.505], [8.343, 9.506, 7.87], [10.048, 2.59, 7.306], [7.686, 6.73, 9.389], [5.677, 2.304, 12.95], [9.527, 10.202, 8.768], [7.987, 3.29, 11.836], [0.786, 3.398, 5.27], [3.664, 5.442, 11.332], [2.192, 1.162, 10.681], [9.867, 9.38, 10.114], [4.271, 8.243, 9.947], [0.716, 5.939, 11.094], [2.064, 4.099, 7.607], [3.635, 9.581, 9.337], [3.289, 1.559, 11.945], [1.741, 9.798, 5.634], [8.789, 4.28, 10.83], [8.673, 8.107, 7.076], [3.147, 9.31, 7.832], [10.472, 7.285, 11.492], [5.735, 9.06, 12.109], [7.182, 9.653, 12.729], [3.262, 2.797, 5.568], [2.335, 5.307, 8.678], [6.889, 7.88, 10.199], [7.546, 0.673, 12.145], [7.296, 2.145, 12.794], [8.39, 8.674, 12.242], [0.245, 10.005, 6.168], [4.482, 2.68, 22.75], [4.29, 0.808, 17.288], [1.728, 4.56, 17.363], [2.04, 2.679, 22.81], [10.112, 0.788, 18.526], [3.19, 4.429, 22.385], [9.69, 7.928, 20.796], [1.84, 2.538, 16.56], [0.601, 6.178, 21.286], [9.73, 9.684, 22.746], [6.086, 6.35, 19.231], [1.592, 7.825, 16.317], [4.803, 4.646, 17.875], [5.659, 9.799, 19.204], [7.011, 9.719, 14.294], [9.73, 2.683, 22.748], [7.288, 2.681, 22.803], [3.189, 0.928, 22.384], [6.97, 0.931, 20.985], [9.905, 7.822, 17.77], [8.436, 4.43, 22.377], [6.777, 4.561, 18.597], [2.04, 9.677, 22.809], [0.603, 2.68, 21.28], [9.692, 0.937, 20.792], [4.997, 2.733, 17.072], [3.183, 0.583, 18.857], [0.666, 9.652, 19.243], [4.598, 8.02, 16.314], [8.494, 2.225, 18.436], [3.189, 7.927, 22.386], [6.006, 2.619, 19.152], [3.035, 4.755, 18.916], [5.851, 6.181, 21.276], [6.965, 4.431, 20.986], [8.436, 7.93, 22.378], [9.486, 0.668, 16.577], [8.362, 2.323, 16.251], [4.442, 0.931, 20.798], [6.645, 1.248, 16.711], [7.289, 6.181, 22.802], [4.482, 9.683, 22.756], [1.478, 7.896, 18.203], [4.441, 7.935, 20.799], [4.954, 8.001, 18.181], [8.439, 0.931, 22.376], [1.718, 0.93, 20.994], [0.605, 9.678, 21.279], [0.864, 5.996, 19.2], [10.296, 4.426, 18.344], [0.465, 2.74, 19.205], [5.852, 2.68, 21.277], [8.462, 9.97, 18.932], [3.669, 3.223, 15.772], [8.562, 5.503, 18.471], [1.716, 4.431, 20.999], [2.042, 6.178, 22.816], [4.485, 6.181, 22.752], [3.296, 6.653, 18.417], [7.29, 9.681, 22.804], [1.534, 0.916, 17.731], [3.161, 9.15, 18.544], [9.687, 4.436, 20.793], [4.438, 4.435, 20.796], [9.73, 6.18, 22.757], [6.99, 8.12, 17.55], [1.718, 7.925, 20.997], [6.955, 0.74, 18.608], [5.851, 9.682, 21.28], [8.341, 7.81, 18.836], [10.172, 3.378, 16.538], [6.967, 7.932, 20.987], [9.431, 8.74, 15.31], [3.28, 6.033, 15.42], [3.27, 2.732, 18.486], [10.582, 1.709, 13.259], [6.92, 3.796, 16.744], [8.005, 2.316, 14.235], [4.313, 10.195, 14.842], [1.82, 1.487, 15.009]]}, "run_times": ["melt and quench of 2 cells with the learned potential PET-MAD, 64 runs (152 atoms): 1,861 to 4,522 s each on 4 vCPUs (AMD EPYC, Intel Xeon).", "r²SCAN relaxation, 128 runs (152 atoms): 225 to 1,373 s each on 16 vCPUs (AMD EPYC, Intel Xeon).", "HSE06 single point, 4 runs (152 atoms): 377 to 443 s each on 16 vCPUs (AMD EPYC)."]}